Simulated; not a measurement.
{"formula": "Nb4InGeC2", "space_group": "P-6m2", "property": "electric field gradients and quadrupole couplings", "method": {"name": "r²SCAN", "program": "dft", "known_error": "In our tests on 74 crystals, 83 quadrupole couplings of various elements lay typically 10% from the measured ones, and within 25% four times in five, though small ones can be far off."}, "notes": ["The gradients are for atoms at rest. Vzz is the tensor's principal value of largest size. A coupling is the size of eQVzz/h, for the isotope's tabulated quadrupole moment Q (Stone, IAEA, INDC(NDS)-0833, 2021). A site's number counts its element's sites in the structure's order.", "Spin–orbit coupling is left out, which can move the gradients at and beside In. In our tests it moved some heavy elements' by next to nothing, and Bi's in Bi₂Se₃ by over half."], "caution": "Some of these results are doubtful; see the notes after them.", "values": {"sites": {"Nb1": {"Vzz_1e21_V_per_m2": 0.28, "asymmetry": 0.0, "isotope": "93Nb", "quadrupole_coupling_size_MHz": 2.17, "highest_NQR_line_MHz": 0.362}, "Nb2": {"Vzz_1e21_V_per_m2": 3.3, "asymmetry": 0.0, "isotope": "93Nb", "quadrupole_coupling_size_MHz": 25.6, "highest_NQR_line_MHz": 4.26}, "In": {"Vzz_1e21_V_per_m2": -21.1, "asymmetry": 0.0, "Vzz_axis": "along c", "isotope": "115In", "quadrupole_coupling_size_MHz": 393, "highest_NQR_line_MHz": 65.5}, "Ge": {"Vzz_1e21_V_per_m2": -14.0, "asymmetry": 0.0, "isotope": "73Ge", "quadrupole_coupling_size_MHz": 66.1, "highest_NQR_line_MHz": 11.0}, "C": {"Vzz_1e21_V_per_m2": 0.0}}}, "structure": {"cell": {"a": 3.221, "c": 13.45}, "sites": [["Nb", "2g", 0, 0, 0.3532], ["Nb", "2h", "1/3", "2/3", 0.1782], ["In", "1a", 0, 0, 0], ["Ge", "1d", "1/3", "2/3", 0.5], ["C", "2i", "2/3", "1/3", 0.2643]], "relaxed_in": "r²SCAN", "starting_structure": "a calculated one from the Open Quantum Materials Database"}, "ground_state": {"method": "r²SCAN", "program": "dft", "energy_above_hull_meV_per_atom": 33, "magnetic_order": "none"}, "notes_on_the_results": {"notes": ["By Löwdin's projections, In's p orbital along the axis of Vzz holds 0.97 electrons, and the two across it 0.63 each on average. These counts move charge from anions to cations, so they compare only between sites with like neighbours, and to about 0.03 electron. In our tests such counts followed large changes of a gradient, but not always those of about 10%.", "At C, Vzz is under 0.005 in size, and is counted as zero.", "At Nb1, Nb2 and Ge, a coarser mesh of k-points may change the gradient by up to a quarter, or by 0.04 × 10²¹ V/m² where it is small."]}, "run_times": {"this_property": ["r²SCAN single point with electric field gradients (8 atoms, 3,750 k-points): 14 s on 16 vCPUs (AMD EPYC).", "r²SCAN single point with electric field gradients (8 atoms, 2,000 k-points): 29 s on 4 vCPUs (AMD EPYC).", "r²SCAN single point (8 atoms, 900 k-points): 26 s on 4 vCPUs (AMD EPYC).", "Together these used 7.4 vCPU-minutes."]}}